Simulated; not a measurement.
{"formula": "RaZnAm2O5", "space_group": "I4/mcm", "property": "refractive index and optical absorption", "method": {"name": "r²SCAN by independent particles, moved to HSE06's gap, without excitons, local fields, phonons or spin–orbit coupling", "program": "dft"}, "notes": ["Optical spectrum by independent particles, in the DFT code with r²SCAN, without excitons, local fields, phonons or spin–orbit coupling. Every transition is moved up by 2.49 eV, which makes the least direct gap 2.62 eV, as in HSE06. That is also its band gap.", "The remaining notes are on the crystal's structure and ground state.", "Nearly all the compounds of Am and Ra from which the hull is built are copies of like elements' compounds, so a missing competing phase is likelier than usual.", "A partly filled 5f shell has several states in r²SCAN, and a calculation can end in one that is up to 0.1 eV per atom above the lowest, with another gap and another ranking of the magnetic orders. In our tests against measurement, r²SCAN bound trivalent americium too weakly, by about 0.8 eV for each Am atom, and tetravalent by 0.4. So it can make americium divalent where it really isn't.", "The ground state's moments on americium are the spins alone, without the orbital moments that spin–orbit coupling brings. In trivalent americium, the usual kind, the orbital moment cancels the spin, so americium may really have no moment.", "r²SCAN puts the filled 5f levels of americium too high and the empty ones too low, so the real gap may be much wider than r²SCAN's, as it was by 1.5 to 2 eV in our tests of three dioxides.", "With spin–orbit coupling a gap in r²SCAN is usually too narrow, so it needn't be nearer the real one than the gap without.", "r²SCAN can choose the wrong magnetic order, or give one to a crystal that really has none."], "caution": "Some of these results are doubtful; see the notes after them.", "values": {"refractive_index_at_589_nm": null, "onset_of_direct_absorption_at_1_per_μm_eV": null}, "structure": {"cell": {"a": 6.754, "c": 11.73}, "sites": [["Ra", "4a", 0, 0, 0.25], ["Zn", "4b", 0, 0.5, 0.25], ["Am", "8h", 0.1765, 0.6765, 0], ["O", "4c", 0, 0, 0], ["O", "16l", 0.1443, 0.6443, 0.3693]], "relaxed_in": "r²SCAN", "starting_structure": "a guess, made by putting other elements into another crystal's structure, with its cell estimated from like compounds, by learned potentials and a fit to DFT's volumes"}, "ground_state": {"method": "r²SCAN", "program": "dft", "energy_above_hull_meV_per_atom": 45, "magnetic_order": "ferromagnetic", "kind_of_order_is_decided_in_this_method": false}, "notes_on_the_results": {"notes": ["The unshifted direct gap is under 0.15 eV. The dipoles grow as one over that gap, and a shift doesn't shrink them, so the absorption near the edge can be far too high. So none of the figures in these notes is given as a value.", "The transition across r²SCAN's least direct gap, at Γ, is weak: its Kane energy 2|p|²/m is 0.04 eV, as a mean over polarisations (0.06 across c and 0.00 along c). No transition at that point up to 3.0 eV higher has a mean Kane energy of 1 eV. But absorption is strong just above that gap, from transitions at other k-points, so this one doesn't describe the edge, which is given no Kane energy.", "Averaged over polarisations, absorption reaches 1 per μm (10⁴ cm⁻¹) at 2.62 eV, which is at the band gap of 2.62 eV, and 10 per μm at 2.68 eV. At 589 nm (2.10 eV) there is none.", "Some polarisation reaches 1 per μm at 2.62 eV, and at 2.76 eV all of them do, a spread of 0.14 eV. By axis, it is first reached at 2.62 eV across c and 2.71 eV along c.", "Up to 10 eV, the mean ε₂, smoothed by 0.1 eV, has a peak of 6.7 at 3.2 eV.", "With the ions held, the mean permittivity is 5.12 in the static limit, for a long-wave index of 2.26 and a birefringence of 0.352. At 589 nm the mean refractive index is 2.47 (2.62 across c and 2.14 along c), with a birefringence of 0.634. The mean index rises by 0.4140 from 656 to 486 nm, for an Abbe number of 3.6, which doesn't count, since the crystal absorbs at or near those wavelengths.", "Sunlight (AM1.5G) offers 4.8 mA/cm² above the band gap of 2.62 eV, of which a film 500 nm thick on a mirror, with no reflection at its front, absorbs 4.8. With only the radiative loss of a perfect absorber with that gap, the film's efficiency would be 10.3%.", "The shift exceeds the gap that it corrects, so the strength of the absorption near the edge is uncertain. In a magnet one shift for all transitions is crude, and those within an ion's own shell, which colour many such crystals, are missing. Its magnetic order, with its orbitals, has less symmetry than the given structure, and so adds to any difference between polarisations. Domains, or warmth, would average that part out. With Am, spin–orbit coupling could lower the edge by anything from almost nothing to about 1.2 eV, and no value from this spectrum is corrected for that. If p, d or f levels of Am form a band edge, spin–orbit coupling mixes them, which can brighten a weak or forbidden transition, though not one that parity forbids, and can shrink the spread between polarisations. r²SCAN misplaces the f levels of Am, so the transitions from or to them are unreliable.", "The order of its spins splits polarisations that the given structure makes alike, so the spread of the onsets is unsure, and the birefringence may owe something to that order.", "The remaining notes are on the crystal's structure and ground state.", "Another structure of this formula, one built by analogy with a form of BaSm₂ZnO₅, in space group Pnma, lies 27 meV per atom below the crystal.", "The magnetic order is undecided, since an order that lay near or below parallel spins in rougher runs has no final run on this structure.", "The gap depends on the magnetic order: on the k-points of the final runs in r²SCAN, an order with opposed spins at +8.2 meV per Am has a gap about 0.3 eV wider than the given order's.", "A distortion to a lower symmetry shifts atoms by up to 0.06 Å, which is averaged out in the structure that is given."], "on_the_method": {"known_error": "Our tests don't cover a spectrum that fails its checks."}}, "run_times": {"this_property": ["HSE06 single point with band energies, 2 runs (18 atoms, 3×3×3 k-mesh, bands at 5 k-points, spin-polarised): 6.4 to 6.6 min each on 32 vCPUs (Intel Xeon).", "PBEsol+U single point, 2 runs (18 atoms, 16 k-points, spin-polarised): 24 to 42 s each on 4 vCPUs (Intel Xeon).", "PBEsol+U search for the lowest filling of the orbitals (18 atoms, 16 k-points, spin-polarised, light settings): 2.1 min on 4 vCPUs (Intel Xeon).", "r²SCAN single point with independent-particle optics, 2 runs (18 atoms, 144 k-points, spin-polarised): 75 s (1 k-point for the optics, 80 empty bands) and 9.4 min (115 empty bands, k·p interpolation between the k-points) on 16 vCPUs (Intel Xeon).", "Together these used 10 vCPU-hours."]}}